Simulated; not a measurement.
{"formula": "MgSiO3", "space_group": "R-3", "property": "relaxed structure and ground state", "method": {"name": "LAK", "program": "VASP 6.6.1", "in_general": "The crystal is relaxed with density functional theory in VASP, a plane-wave PAW code, using LAK, a meta-GGA functional, with spin. DFT starts from a learned potential's guess (PET-MAD or PET-OMat) where that lies near the starting structure, and from the starting structure too where the guess goes far. A few collinear magnetic orders are tried wherever a moment survives, and the relaxation keeps the starting symmetry unless such an order lowers it. All this is at 0 K, for perfectly ordered crystals, without zero-point energy, spin–orbit coupling, a Hubbard U or long-range dispersion forces. VASP gives the energies, forces and stresses, and our own optimiser moves the atoms and the cell, with the stress corrected for the finite cutoff."}, "structure": {"cell": {"a": 4.737, "c": 13.556}, "sites": [["Mg", "6c", 0, 0, 0.1408], ["Si", "6c", 0, 0, 0.3429], ["O", "18f", 0.0114, 0.3803, 0.9263]], "relaxed_in": "LAK", "starting_structure": "a calculated one from the Materials Project", "before_relaxation": {"space_group": "R-3", "cell": {"a": 4.787, "c": 13.729}, "sites": [["Mg", "6c", 0, 0, 0.1396], ["Si", "6c", 0, 0, 0.3421], ["O", "18f", 0.0114, 0.3815, 0.9265]]}}, "values": {"volume_Å3_per_atom": 8.78, "density_g_per_cm3": 3.8, "formation_energy_eV_per_atom": -2.902, "band_gap_eV": 7.29, "least_direct_gap_eV": 7.4, "magnetic_order": "none"}, "notes_on_the_results": {"notes": ["Relaxed MgSiO₃: space group R-3, 10 atoms in the primitive cell, 8.78 Å³ per atom, 3.80 g/cm³", "Neighbours: Mg has 6 O (3 at 1.99 and 3 at 2.17 Å) [MgO₆ octahedron, angles 71 to 101°]. Si has 6 O (3 at 1.76 and 3 at 1.84 Å) [SiO₆ octahedron, angles 81 to 98°]. O has 2 Si at 1.76 and 1.84 Å and 2 Mg at 1.99 and 2.17 Å. The shortest Mg–Si distance is 2.74 Å, Si–Si 2.75 Å and Mg–Mg 2.82 Å.", "Formation energy: −2.902 eV per atom, from hcp Mg (space group P6_3/mmc), Si (space group Fd-3m) and O₂ molecules.", "Magnetism: no moments survive from a start with parallel spins.", "Band gap (LAK): 7.29 eV, indirect, from a point near k = (0.07, 0.17, 0.07) to Γ. The least direct gap is 7.40 eV, at Γ. Here k is in the reciprocal axes of the conventional cell."]}, "run_times": {"this_calculation": ["VASP, LAK single point, 2 runs (10 atoms): 90 s (4×4×4 k-mesh, spin-polarised, light settings) and 1.7 min (245 k-points) on 4 vCPUs (AMD EPYC).", "The learned potential PET-OMat, finite-difference Hessian to precondition DFT's relaxation (10 atoms): 9 s on 4 vCPUs (Intel Xeon).", "VASP, LAK relaxation (10 atoms, 4×4×4 k-mesh, 3 steps): 2.4 min on 4 vCPUs (AMD EPYC).", "VASP, LAK single point with band energies (10 atoms, 100 k-points, bands at 190 k-points): 6.9 min on 4 vCPUs (AMD EPYC).", "Together these used 51 vCPU-minutes."]}}